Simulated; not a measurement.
{"formula": "CuAlGeS4", "space_group": "I-4", "property": "large polarons", "method": {"name": "r²SCAN, by Fröhlich's model and Feynman's solution of it, from the band masses, the Born charges and the vibrations at Γ", "program": "dft", "known_error": "In our tests on six simple semiconductors and halides, the electrons' coupling lay within 20% of the value that follows from measurements in five (listed by Devreese, arXiv:cond-mat/0004497) and was half of it in CuCl (whose measured phonon we took from memory), and holes, edges of d or f bands and compounds of Pb, Bi or Po weren't tested."}, "notes": ["Masses are in electron masses, at the polar phonons' energy from each band edge, and α is the Fröhlich coupling. The model leaves out short-range forces, which can trap a carrier whatever its α.", "Here k is in the reciprocal vectors of the cell that is given.", "The remaining notes are on the crystal's structure and ground state.", "r²SCAN puts Cu's and Ag's filled d levels too high, so such a compound's gap is typically 0.6 to 1.1 eV too narrow, and can close."], "caution": "Some of these results are doubtful; see the notes after them.", "values": {"electron_frohlich_coupling": null, "electron_polaron_binding_meV": null, "electron_polaron_mass_m_e": null, "hole_frohlich_coupling": null, "hole_polaron_binding_meV": null, "hole_polaron_mass_m_e": null, "mean_longitudinal_polar_phonon_meV": 45}, "structure": {"cell": {"a": 5.255, "c": 10.185}, "sites": [["Cu", "2a", 0, 0, 0], ["Al", "2c", 0, 0.5, 0.25], ["Ge", "2b", 0, 0, 0.5], ["S", "8g", 0.2391, 0.2496, 0.6287]], "relaxed_in": "r²SCAN", "starting_structure": "a guess, made by putting other elements into another crystal's structure, and relaxing or resizing it with learned potentials"}, "ground_state": {"method": "r²SCAN", "program": "dft", "energy_above_hull_meV_per_atom": 3, "magnetic_order": "none"}, "notes_on_the_results": {"notes": ["ε∞ is 6.53 and ε₀ is 8.76, and 1/ε∞ − 1/ε₀, as a mean over directions, is 0.0391. The longitudinal polar modes that screen most lie between 27 and 58 meV.", "Electrons, at the zone-boundary point k = (0.5, 0.5, 0): the conductivity mass is 0.44, and α uses ⟨√m⟩² = 0.46. Summed over the polar modes, α is 0.47, and with a mean phonon of 45 meV the length √(ħ/2mω) is 13.6 Å. The polaron is bound by 21.3 meV, and its mass is 0.48. None of these numbers for the electrons counts as a value, since in r²SCAN another valley at the zone-boundary point k = (0, 0, 1), or a flat stretch of the band, lies within 0.05 eV of their edge, and the model leaves that out.", "Holes, at Γ: the conductivity mass is 1.1, and α uses ⟨√m⟩² = 1.8, over 2 bands. Summed over the polar modes, α is 0.94, and with a mean phonon of 44 meV the length √(ħ/2mω) is 7.0 Å. The polaron is bound by 42.2 meV, and its mass is 1.3. By direction and band, the masses run from about 0.36 to 11 or more, so one mass stands for them only roughly. None of these numbers for the holes counts as a value, since in r²SCAN another valley at a point near k = (0.02, 0.18, 0.38), or a flat stretch of the band, lies within 0.05 eV of their edge, and the model leaves that out."]}, "run_times": {"this_property": ["r²SCAN DFPT Γ-point phonons, permittivity and Born charges with their ground state (7 atoms, 5×5×5 k-mesh, 7×7×7 k-mesh for the density and further k-points of its own for the field's response): 27 s on 16 vCPUs (AMD EPYC).", "r²SCAN single point with band energies, 7 runs (7 atoms, 75 k-points): from 4 s (bands at 6 k-points) to 23 s (bands at 49 k-points) on 4 vCPUs, summing to 63 s.", "Together these used 11 vCPU-minutes."]}}